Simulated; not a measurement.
{"formula": "Cs2MgHgI6", "space_group": "P1", "property": "Bader charges", "method": {"name": "r²SCAN+rVV10, with Bader's analysis of the density", "program": "our DFT code", "known_error": "In our tests on over 100 crystals, our DFT code's and VASP's mean charges of an element differed by 0.01 e in the median, and by about 0.3 e at most, in perchlorates, where our DFT code's match a calculation with all the electrons."}, "notes": ["Sites are numbered by element in the order of the structure's list, and are given only where an element's atoms differ by 0.05 e or more.", "A Bader charge is not an oxidation state: in a salt it's usually smaller, and in an alloy it also counts how the atoms share the space.", "Our own script averages the atoms' charges, and gives any maximum of the density on a bond between two like atoms of a non-metal or metalloid to those atoms.", "The values leave out spin–orbit coupling.", "The remaining notes are on the crystal's structure and ground state.", "The gap of a halide in r²SCAN+rVV10 is typically 25 to 35% too narrow, by our tests.", "With spin–orbit coupling a gap in r²SCAN+rVV10 is usually too narrow, so it needn't be nearer the real one than the gap without."], "structure": {"cell": {"a": 7.602, "b": 7.636, "c": 8.016, "alpha": 85.08, "beta": 84.66, "gamma": 83.49}, "sites": [["Cs", "1a", 0, 0, 0], ["Cs", "1a", 0.3344, 0.65, 0.5041], ["Mg", "1a", 0.7058, 0.5057, -0.0026], ["Hg", "1a", 0.8617, 0.3936, 0.4952], ["I", "1a", 0.0642, 0.5039, 0.9612], ["I", "1a", 0.163, 0.1634, 0.5139], ["I", "1a", 0.5042, 0.8155, 0.022], ["I", "1a", 0.6032, 0.2922, 0.7728], ["I", "1a", 0.6334, 0.2692, 0.2688], ["I", "1a", 0.8318, 0.7566, 0.4699]], "relaxed_in": "r²SCAN+rVV10", "starting_structure": "a calculated one from the Alexandria database"}, "values": {"mean_charges_e": {"Cs": 0.84, "Mg": 1.65, "Hg": 0.42, "I": -0.62}, "charges_of_unlike_sites_e": {"I1": -0.82, "I2": -0.44, "I3": -0.82, "I4": -0.62, "I5": -0.6, "I6": -0.43}, "mean_basin_volumes_Å3": {"Cs": 41.9, "Mg": 7.1, "Hg": 26.7, "I": 55.3}}, "ground_state": {"method": "r²SCAN+rVV10", "program": "our DFT code", "energy_above_hull_meV_per_atom": 30, "magnetic_order": "none"}, "notes_on_the_results": {"notes": ["The basins leave out 2% of the cell, where the density is under 0.001 electrons per bohr³."]}, "run_times": {"this_property": ["Our DFT code, r²SCAN+rVV10 single point with Bader charges (10 atoms, 96 k-points): 38 s on 16 vCPUs (Intel Xeon)."]}}